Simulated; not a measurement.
{"formula": "CsAuSiH6", "space_group": "P1", "property": "effective masses", "method": {"name": "r²SCAN without spin–orbit coupling or phonons, as the bare bands' conductivity masses, averaged over each edge's carriers at 300 K", "program": "The DFT code and BoltzTraP2 26.3.1", "known_error": "We have no test on bands as narrow as its holes', whose masses depend strongly on the functional, and whose real carriers often hop as small polarons, while in our tests the electrons' masses of 12 semiconductors were 8% off HSE06's."}, "notes": ["A carrier's mass is the harmonic mean over directions.", "The distance to the next band is the least at one k-point, among the states within 0.1 eV of the edge.", "Spin–orbit coupling on its heavy atoms can change the masses markedly.", "Coordinates of k are in the reciprocal axes of the conventional cell.", "The remaining notes are on the crystal's structure and ground state.", "The gap in r²SCAN is typically 20 to 30% too narrow, by our tests.", "With spin–orbit coupling a gap in r²SCAN is usually too narrow, so it needn't be nearer the real one than the gap without."], "values": {"electron_mass_mₑ": 0.81, "electron_masses_by_direction_mₑ": {"at 14° from [10−1]": 0.45, "at 2° from the normal to the ac plane": 1.0, "at 8° from [101]": 2.0}, "electron_density_of_states_mass_mₑ": 1.5, "effective_density_of_conduction_states_at_300_K_per_cm3": 4.4e+19, "conduction_bottom_at": "near k = (0.43, 0.03, −0.11)", "distance_to_the_next_conduction_band_eV": 0.74, "hole_mass_mₑ": 7.5, "hole_masses_by_direction_mₑ": {"at 14° from the normal to the ab plane": 4.3, "at 22° from [1−10]": 8.0, "at 20° from [110]": 24}, "hole_density_of_states_mass_mₑ": 14, "effective_density_of_valence_states_at_300_K_per_cm3": 1.3e+21, "valence_top_at": "near k = (0.02, 0.25, 0.39)", "distance_to_the_next_valence_band_eV": 0.08}, "structure": {"cell": {"a": 4.723, "b": 5.08, "c": 6.897, "alpha": 100.78, "beta": 108.44, "gamma": 89.2}, "sites": [["Cs", "1a", 0, 0, 0], ["Au", "1a", 0.6486, 0.6782, 0.2813], ["Si", "1a", 0.2393, 0.4104, 0.6235], ["H", "1a", 0.1376, 0.3662, 0.3942], ["H", "1a", 0.4151, 0.6693, 0.7084], ["H", "1a", 0.4267, 0.1883, 0.6943], ["H", "1a", 0.4655, 0.4562, 0.0735], ["H", "1a", 0.8305, 0.9056, 0.4839], ["H", "1a", 0.9806, 0.4213, 0.7025]], "relaxed_in": "r²SCAN", "starting_structure": "a calculated one from the Alexandria database"}, "ground_state": {"method": "r²SCAN", "program": "dft", "energy_above_hull_meV_per_atom": 44, "magnetic_order": "none"}, "run_times": {"this_property": ["r²SCAN single point with band energies, 5 runs (9 atoms, 72 k-points): from 5 s (bands at 194 k-points) to 8 s (bands at 320 k-points) on 16 vCPUs (Intel Xeon), summing to 32 s.", "r²SCAN single point with band energies (9 atoms, 72 k-points, bands at 2 k-points): 6 s on 4 vCPUs (Intel Xeon).", "BoltzTraP2, band interpolation and Boltzmann transport (9 atoms, 4 bands, 694 irreducible k-points): 21 s on 4 vCPUs (Intel Xeon).", "Together these used 10 vCPU-minutes."]}}